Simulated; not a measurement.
{"formula": "Ag8AuTe6", "space_group": "R-3", "property": "Bader charges", "method": {"name": "r²SCAN+rVV10, with Bader's analysis of the density", "program": "our DFT code", "known_error": "In our tests on over 100 crystals, our DFT code's and VASP's mean charges of an element differed by 0.01 e in the median, and by about 0.3 e at most, in perchlorates, where our DFT code's match a calculation with all the electrons."}, "notes": ["A Bader charge is not an oxidation state: in a salt it's usually smaller, and in an alloy it also counts how the atoms share the space.", "Our own script averages the atoms' charges, and gives any maximum of the density on a bond between two like atoms of a non-metal or metalloid to those atoms.", "Electrons between the atoms, as in an electride, count as an atom's unless the density has a maximum there.", "The values leave out spin–orbit coupling."], "structure": {"cell": {"a": 7.378, "c": 22.991}, "sites": [["Ag", "6c", 0, 0, 0.4289], ["Ag", "18f", 0.0364, 0.261, 0.1441], ["Au", "3a", 0, 0, 0], ["Te", "18f", 0.0192, 0.6454, 0.3992]], "relaxed_in": "r²SCAN+rVV10", "starting_structure": "a calculated one from the Alexandria database"}, "values": {"mean_charges_e": {"Ag": 0.11, "Au": -0.14, "Te": -0.12}, "mean_basin_volumes_Å3": {"Ag": 19.0, "Au": 22.3, "Te": 31.2}}, "ground_state": {"method": "r²SCAN+rVV10", "program": "our DFT code", "energy_above_hull_meV_per_atom": 74, "magnetic_order": "none"}, "run_times": {"this_property": ["Our DFT code, r²SCAN+rVV10 single point with Bader charges (15 atoms, 245 k-points): 33 s on 16 vCPUs (Intel Xeon)."]}}